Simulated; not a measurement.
{"formula": "Sc4GaSiN2", "space_group": "P-6m2", "property": "plasma frequency and Fermi velocity", "method": {"name": "r²SCAN", "program": "The DFT code and BoltzTraP2 26.3.1", "known_error": "In our tests on 28 metals, its plasma frequencies missed the measured ones by 13% in the median and were mostly too high, most of all in the magnets Fe and FeSn, at 1.7 and 2.6 times the measured."}, "notes": ["BoltzTraP2 interpolated the bands from 132 irreducible k-points. The sums over the Fermi surface are at 300 K, without spin–orbit coupling. The plasma frequency is Drude's, unscreened. All electrons are taken to have one mean free path λ, which isn't calculated. Correlations that make electrons heavier are left out."], "structure": {"cell": {"a": 3.22, "c": 13.701}, "sites": [["Sc", "2g", 0, 0, 0.3453], ["Sc", "2h", "1/3", "2/3", 0.1659], ["Ga", "1a", 0, 0, 0], ["Si", "1d", "1/3", "2/3", 0.5], ["N", "2i", "2/3", "1/3", 0.2551]], "relaxed_in": "r²SCAN", "starting_structure": "a calculated one from the Open Quantum Materials Database"}, "values": {"plasma_frequency_eV": 3.89, "rms_fermi_velocity_1e5_m_per_s": 4.6, "resistivity_times_mean_free_path_1e-16_ohm_m2": 15.8, "lowest_plasma_frequency_eV": 1.29, "highest_plasma_frequency_eV": 4.68, "resistivity_times_mean_free_path_along_best_axis_1e-16_ohm_m2": 11.1, "resistivity_times_mean_free_path_along_worst_axis_1e-16_ohm_m2": 96.3}, "ground_state": {"method": "r²SCAN", "program": "dft", "energy_above_hull_meV_per_atom": 137, "magnetic_order": "none"}, "notes_on_the_results": {"notes": ["The plasma frequency is 4.68 eV in the ab plane and 1.29 along c, with a root mean square of 3.89. On their own k-mesh, these sums have 0.42 states per eV and atom at the Fermi level.", "The resistivity times λ is 11.1 × 10⁻¹⁶ Ω m² in the ab plane and 96.3 along c, with a harmonic mean of 15.8."]}, "run_times": {"this_property": ["r²SCAN single point with band energies, 2 runs (8 atoms, 432 k-points): 14 s (bands at 72 k-points) and 17 s (bands at 132 k-points) on 4 vCPUs (AMD EPYC).", "r²SCAN single point with band energies (8 atoms, 432 k-points, bands at 320 k-points): 14 s on 16 vCPUs (AMD EPYC).", "BoltzTraP2, band interpolation and Boltzmann transport, 2 runs (8 atoms, 5 bands): 5 s (72 irreducible k-points) and 5 s (132 irreducible k-points) on 4 vCPUs (Intel Xeon).", "Together these used 6.5 vCPU-minutes."]}}